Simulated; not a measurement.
{"formula": "Li2MgNpS4", "space_group": "P2/m", "property": "Bader charges", "method": {"name": "r²SCAN, with Bader's analysis of the density", "program": "our DFT code", "known_error": "In our tests on over 100 crystals, our DFT code's and VASP's mean charges of an element differed by 0.01 e in the median, and by about 0.3 e at most, in perchlorates, where our DFT code's match a calculation with all the electrons."}, "notes": ["Sites are numbered by element in the order of the structure's list, and are given only where an element's atoms differ by 0.05 e or more.", "A Bader charge is not an oxidation state: in a salt it's usually smaller, and in an alloy it also counts how the atoms share the space.", "Our own script averages the atoms' charges, and gives any maximum of the density on a bond between two like atoms of a non-metal or metalloid to those atoms.", "The values leave out spin–orbit coupling.", "The remaining notes are on the crystal's structure and ground state.", "A partly filled 5f shell has several states in r²SCAN, and a calculation can end in one that is up to 0.1 eV per atom above the lowest, with another gap and another ranking of the magnetic orders.", "The ground state's moments on neptunium are the spins alone, without the orbital moments that spin–orbit coupling brings. The real moments on neptunium, and their order, may be quite different, or they may vanish.", "r²SCAN puts the filled 5f levels of neptunium too high and the empty ones too low, so the real gap may be much wider than r²SCAN's.", "r²SCAN can choose the wrong magnetic order, or give one to a crystal that really has none."], "values": {"mean_charges_e": {"Li": 0.91, "Mg": 1.71, "Np": 2.03, "S": -1.39}, "charges_of_unlike_sites_e": {"S1": -1.43, "S2": -1.35}, "mean_basin_volumes_Å3": {"Li": 3.9, "Mg": 5.8, "Np": 18.5, "S": 30.6}}, "structure": {"cell": {"a": 6.502, "b": 3.869, "c": 6.497, "beta": 108.89}, "sites": [["Li", "1a", 0, 0, 0], ["Li", "1e", 0.5, 0.5, 0], ["Mg", "1f", 0, 0.5, 0.5], ["Np", "1g", 0.5, 0, 0.5], ["S", "2m", 0.2404, 0, 0.7394], ["S", "2n", 0.2475, 0.5, 0.2492]], "relaxed_in": "r²SCAN", "starting_structure": "a calculated one from the Alexandria database"}, "ground_state": {"method": "r²SCAN", "program": "our DFT code", "energy_above_hull_meV_per_atom": 5, "magnetic_order": "antiferromagnetic"}, "run_times": {"this_property": ["Our DFT code, r²SCAN single point with Bader charges (16 atoms, 120 k-points, spin-polarised): 63 s on 16 vCPUs (Intel Xeon)."]}}